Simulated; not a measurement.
{"formula": "PdAsSe4", "space_group": "P2/m", "property": "one free layer's structure and bands, and the energy to peel it off the crystal", "method": {"name": "r²SCAN+rVV10", "program": "dft", "known_error": "In our tests its exfoliation energies lay within the wide scatter of measurements for three crystals and 35% under the one measurement for a fourth, and of gapless layers only graphene has been compared, whose work function it put 0.3 eV too low."}, "notes": ["The layer's values leave out spin–orbit coupling.", "The shortest contact between the crystal's layers is Se–Se.", "The layer was relaxed with about 14 Å of vacuum between its images, keeping its symmetry, and wasn't tested for distortions or unstable vibrations. Its cell is converged to about 0.3% by its stress, with any steps made between relaxations in fixed cells.", "The space group and the ground state are the bulk crystal's, as are the sizes of the errors in the later notes, though their warnings about the method hold for the layer too."], "caution": "Some of these results are doubtful; see the notes after them.", "values": {"exfoliation_energy_meV_per_Å2": 24.1, "exfoliation_energy_meV_per_atom": 91, "exfoliation_energy_from_a_better_stacking_meV_per_Å2": 24.7, "layer_band_gap_eV": 0.0, "layer_states_at_fermi_level_per_eV_per_atom": 0.43, "layer_work_function_eV": 5.28, "layer_magnetic_order": "none", "layer_thickness_between_outermost_nuclei_Å": 3.0, "layer_strain_when_freed_percent": {"least": -1.0, "greatest": 0.2}, "layer_spacing_in_the_crystal_Å": 5.87, "shortest_contact_between_layers_Å": 3.47}, "structure": {"free_layer": {"layer_group_in_its_standard_setting": "p2/m11", "cell": {"a": 3.624, "b": 6.17, "gamma": 90.0}, "columns": ["element", "x", "y", "height_Å"], "atoms": [["Pd", 0.0, 0.0, 0.0], ["As", 0.5, 0.5, 0.0], ["Se", 0.0, 0.3237, -1.501], ["Se", 0.5, 0.8447, -1.444], ["Se", 0.5, 0.1553, 1.444], ["Se", 0.0, 0.6763, 1.501]], "relaxed_in": "r²SCAN+rVV10"}, "bulk_crystal": {"cell": {"a": 6.233, "b": 3.616, "c": 6.227, "beta": 109.54}, "sites": [["Pd", "1a", 0, 0, 0], ["As", "1e", 0.5, 0.5, 0], ["Se", "2m", 0.2382, 0, 0.7439], ["Se", "2n", 0.2422, 0.5, 0.2457]], "relaxed_in": "r²SCAN+rVV10", "starting_structure": "a calculated one from the Alexandria database"}}, "ground_state": {"method": "r²SCAN+rVV10", "program": "dft", "energy_above_hull_meV_per_atom": 54, "magnetic_order": "none"}, "notes_on_the_results": {"notes": ["By an estimate from runs of rigid layers, the crystal would gain 0.5 meV/Å² by sliding its layers to another stacking."]}, "run_times": {"this_property": ["r²SCAN+rVV10 single point, 11 runs (6 atoms): from 14 s (135 k-points, spin-polarised, cell with vacuum) to 31 s (1,620 k-points) on 16 vCPUs (AMD EPYC), summing to 3.8 min.", "r²SCAN+rVV10 single point, 2 runs (6 atoms, 135 k-points, cell with vacuum): 18 to 20 s each on 4 vCPUs (AMD EPYC).", "r²SCAN+rVV10 relaxation in a fixed cell, 4 runs (6 atoms, 135 k-points, cell with vacuum, 5 steps): 13 to 14 s each on 16 vCPUs (AMD EPYC), summing to 55 s.", "r²SCAN+rVV10 single point with band energies (6 atoms, 135 k-points, bands at 182 k-points, cell with vacuum): 15 s on 16 vCPUs (AMD EPYC).", "Together these used 81 vCPU-minutes."]}}